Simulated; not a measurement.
{"formula": "Tl2IBr3", "space_group": "Ibam", "property": "electric field gradients and quadrupole couplings", "method": {"name": "r²SCAN+rVV10", "program": "dft", "known_error": "In our tests on 74 crystals, 83 quadrupole couplings of various elements lay typically 10% from the measured ones, and within 25% four times in five, though small ones can be far off."}, "notes": ["The gradients are for atoms at rest. Vzz is the tensor's principal value of largest size. A coupling is the size of eQVzz/h, for the isotope's tabulated quadrupole moment Q (Stone, IAEA, INDC(NDS)-0833, 2021). A site's number counts its element's sites in the structure's order.", "Spin–orbit coupling is left out, which can move the gradients at and beside Tl and I. In our tests it moved some heavy elements' by next to nothing, and Bi's in Bi₂Se₃ by over half.", "We haven't compared a gradient at Tl with measurement, so the known error doesn't cover it.", "The remaining notes are on the crystal's structure and ground state.", "The gap of a halide in r²SCAN+rVV10 is typically 25 to 35% too narrow, by our tests."], "caution": "Some of these results are doubtful; see the notes after them.", "structure": {"cell": {"a": 8.579, "b": 12.734, "c": 8.514}, "sites": [["Tl", "8j", 0.1971, 0.3699, 0], ["I", "4a", 0, 0, 0.25], ["Br", "4b", 0.5, 0, 0.25], ["Br", "8g", 0, 0.2138, 0.25]], "relaxed_in": "r²SCAN+rVV10", "starting_structure": "a calculated one from the Alexandria database"}, "values": {"sites": {"Tl": {"Vzz_1e21_V_per_m2": 8.13, "asymmetry": 0.09}, "I": {"Vzz_1e21_V_per_m2": 153, "asymmetry": 0.02, "isotope": "127I", "quadrupole_coupling_size_MHz": 2553, "highest_NQR_line_MHz": 766}, "Br1": {"Vzz_1e21_V_per_m2": 3.28, "asymmetry": 0.98, "isotope": "79Br", "quadrupole_coupling_size_MHz": 24.5, "highest_NQR_line_MHz": 14.0}, "Br2": {"Vzz_1e21_V_per_m2": 44.1, "asymmetry": 0.03, "Vzz_axis": "along b (towards a neighbouring I)", "isotope": "79Br", "quadrupole_coupling_size_MHz": 329, "highest_NQR_line_MHz": 165}}}, "ground_state": {"method": "r²SCAN+rVV10", "program": "dft", "energy_above_hull_meV_per_atom": 63, "magnetic_order": "none"}, "notes_on_the_results": {"notes": ["By Löwdin's projections, Br1's p orbital along the axis of Vzz holds 1.77 electrons, and the two across it 1.81 each on average; Br2's p orbital along the axis of Vzz holds 1.50 electrons, and the two across it 1.88 each on average. These counts move charge from anions to cations, so they compare only between sites with like neighbours, and to about 0.03 electron. In our tests such counts followed large changes of a gradient, but not always those of about 10%.", "Where the asymmetry is near 1, Vzz's sign and axis say little."]}, "run_times": {"this_property": ["r²SCAN+rVV10 single point with electric field gradients (12 atoms, 72 k-points): 29 s on 4 vCPUs (Intel Xeon).", "r²SCAN+rVV10 single point (12 atoms, 72 k-points): 39 s on 4 vCPUs (Intel Xeon).", "Together these used 4.5 vCPU-minutes."]}}